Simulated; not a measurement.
{"formula": "GdTlPo2", "space_group": "R-3m", "property": "effective masses", "method": {"name": "r²SCAN+rVV10 without spin–orbit coupling or phonons, as the bare bands' conductivity masses, averaged over each edge's carriers at 300 K", "program": "The DFT code and BoltzTraP2 26.3.1", "known_error": "We have no test on magnets, whose masses depend strongly on the functional."}, "notes": ["A carrier's mass is the harmonic mean over directions.", "The distance to the next band is the least at one k-point, among the states within 0.1 eV of the edge.", "The masses are averaged over magnetic domains.", "The moments are held in their order, which a real crystal may have lost at 300 K. Another order, even of nearly the same energy, can halve or double a heavy mass.", "The remaining notes are on the crystal's structure and ground state.", "Nearly all the compounds of Po from which the hull is built are copies of like elements' compounds, so a missing competing phase is likelier than usual.", "The ground state's two gaps alone don't show whether spin–orbit coupling has inverted the bands.", "Without spin–orbit coupling, the gap in r²SCAN+rVV10 of a compound of Pb, Bi or Po can be far wider than the real one, as it is in PbTe and Bi₂Te₃.", "With spin–orbit coupling a gap in r²SCAN+rVV10 is usually too narrow, unless the bands are inverted, so it needn't be nearer the real one than the gap without.", "r²SCAN+rVV10 can choose the wrong magnetic order, or give one to a crystal that really has none."], "caution": "Some of these results are doubtful; see the notes after them.", "structure": {"cell": {"a": 4.54, "c": 24.64}, "sites": [["Gd", "3a", 0, 0, 0], ["Tl", "3b", 0, 0, 0.5], ["Po", "6c", 0, 0, 0.2592]], "relaxed_in": "r²SCAN+rVV10", "starting_structure": "a guess, made by putting other elements into another crystal's structure, with its cell estimated from like compounds, by learned potentials and a fit to DFT's volumes"}, "values": {"electron_mass_mₑ": 1.0, "electron_masses_by_direction_mₑ": {"in the ab plane": 0.74, "along c": 5.7}, "electron_density_of_states_mass_mₑ": 3.0, "effective_density_of_conduction_states_at_300_K_per_cm3": 1.3e+20, "distance_to_the_next_conduction_band_of_its_spin_eV": 0.04, "hole_mass_mₑ": 0.23, "hole_masses_by_direction_mₑ": {"in the ab plane": 0.29, "along c": 0.16}, "hole_density_of_states_mass_mₑ": 0.23, "effective_density_of_valence_states_at_300_K_per_cm3": 2.8e+18, "distance_to_the_next_valence_band_of_its_spin_eV": 0.7}, "ground_state": {"method": "r²SCAN+rVV10", "program": "dft", "energy_above_hull_meV_per_atom": 0, "magnetic_order": "antiferromagnetic"}, "notes_on_the_results": {"notes": ["Spin–orbit coupling, which is left out, takes much of r²SCAN+rVV10's gap, so the real masses may be far from these, and even several times lighter.", "The magnetic cell is twice as large as the crystal's primitive cell. That folds the bands, so the next band can be the same one, brought from another wavevector."]}, "run_times": {"this_property": ["r²SCAN+rVV10 single point with band energies, 7 runs (8 atoms, 128 k-points, spin-polarised): from 25 s (bands at 1 k-point) to 1.7 min (bands at 320 k-points) on 16 vCPUs, summing to 7.2 min.", "BoltzTraP2, band interpolation and Boltzmann transport (8 atoms, 20 bands, 579 irreducible k-points): 44 s on 4 vCPUs (AMD EPYC).", "Together these used 2.0 vCPU-hours."]}}